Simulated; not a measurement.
{"property": "capture of carriers at a defect's level", "host": "wurtzite GaN", "formula": "GaN", "space_group": "P6_3mc", "defect": "Ge on a site of Ga next to a vacancy of Ga", "symbol": "Ge_Ga–v_Ga", "level": "(-1/-2)", "series": ["Capture at the levels of Ge_Ga–v_Ga in wurtzite GaN", "Capture at the (-1/-2) level of Ge_Ga in wurtzite GaN, alone and with a neighbouring defect", "Capture at the (-1/-2) level of v_Ga in wurtzite GaN, alone and with a neighbouring defect"], "method": "Every value is calculated by DFT, and not measured, in our plane-wave PAW DFT code. Each is under its method's name: the screened hybrid HSE06; DD-r²SCAN, which is r²SCAN with a share of 1/ε∞ = 0.184 of unscreened exact exchange; the middle-range hybrid HISS; or plain r²SCAN, whose gap is too narrow. The cell has 156 sites, on r²SCAN's lattice, with one mean-value k-point and smooth cutoffs centred on 480 eV (HSE06 and HISS) and 510 eV (DD-r²SCAN and r²SCAN). Each charge's start came from a search of many sites, shapes and spins in r²SCAN and HSE06, on an earlier build. HSE06 relaxed those starts. To find two states that a downhill path joins, one charge's structure is then given the other charge and relaxed. Each method relaxed both states at those spins, and followed each along the line through the minima, with closed shells kept unpolarised. Lower electronic states were searched for at both minima's structures, and not at the other points. The points take a looser SCF tolerance than the default, which moved a test's energy by under 0.2 meV. Where the carrier leaves its orbital on the defect, the difference of the two curves is extended as a straight line. Levels have Kumagai and Oba's correction (Phys. Rev. B 89, 195205), and count from that method's own band edges. The ions beyond the cell are added, as a second vibration that a point charge displaces, to the relaxation energies, Huang–Rhys factors, light, barriers and cross-sections. Cross-sections follow Alkauskas, Yan and Van de Walle (Phys. Rev. B 90, 075202), on each method's anharmonic curves. All take HSE06's electron–phonon coupling with the bands within 26 meV of the edge, uncorrected for the cell's charge, and a point charge's Sommerfeld factor at HSE06's harmonic mean mass. That analysis is by our own code. There is no spin–orbit coupling, dispersion term, vibrational entropy or narrowing of the gap by vibrations.", "lab_check": {"result": "This kind missed most of the marks that were set before it was compared with measurements. Only its levels passed. The figures are HSE06's, mostly for Si, Ge and GaN, and no gate oxide or silicon nitride was checked.", "levels": "Passed in HSE06 and DD-r²SCAN, and missed in the other two. 55 of 57 were found, and missed by 0.13 eV on average (10% of the gap), and by up to 0.67. DD-r²SCAN's missed by 0.13, HISS's by 0.18 and r²SCAN's by 0.28. Differences within a host missed by 0.14 eV, which is 90% of their mean size, though those over 0.2 eV had the right sign in 93% of pairs. The only three in oxides (Ga₂O₃ and ZnO) were all about 0.4 eV too shallow (34 to 71% of their depth). HSE06's gaps of GaN and AlN are 8% too narrow, and the other hybrids' 5 to 16% too wide. Oxides' gaps may be further off.", "relaxation_energies": "Missed. 20 were too large by 0.17 eV on average (53% of the measured mean), as an offset and not a factor, and the other hybrids' were larger still. In GaN about 0.07 eV of that comes from how the measured ones are defined. Changes within a host were good to 28%, and those over 0.1 eV had the right sign in 96% of pairs. Ten phonon energies were 37% too low, largely as they leave out the ions beyond the cell.", "light": "Missed. All 16 energies were too low, by 0.45 eV on average (17%; DD-r²SCAN's missed by 12% and HISS's by 11%) and by up to 1.3 in ZnO, though changes over 0.2 eV within a host all had the right sign. Ten widths in GaN were within 11% on average, but their order was unreliable.", "cross_sections": "Missed badly. 30 of 44 got a value. The 16 that release under three times their relaxation energy were off by a median factor of 10, and by up to 10⁵. The other 14 were off by a median factor of about 6,000, and by up to 10¹⁰ or more, nearly all too low, as were all 7 at attractive centres.", "barriers": "Missed. The cross-sections' own had a value for only 11, which missed by 0.02 eV on average, or as much as their size. Of the 16 classical barriers on the curves, 8 were under 0.1 eV, and the rest were 0.12 to 2.3 eV. So a high barrier or a small cross-section here doesn't show that the real capture is slow."}, "known_error": "A random sample, of 69 levels of 25 defects, was repeated in HSE06 in a cell about twice as large, at one k-point. In gaps over 2 eV the levels moved by 0.3% of the gap on average, the relaxation energies by 1.5% of their mean and the barriers by 5% of theirs. In narrower gaps those were 1.3%, 7% and 27%, the last mostly in a few cases. Cross-sections typically moved under twofold, but at worst by over 10⁵ (in Ge). By the later, fuller set of those repeats, about one in nine distances between the minima, and one in seven Huang–Rhys factors, moved by 10% or more. Searching 26 crossings in all coordinates changed their barriers by about 20% of their mean, and lowered 5 by over 0.1 eV. In a small cell, VASP's HSE06 repeated 172 sums of the two relaxation energies to 0.3% of their mean in the wider gaps, and to 0.5% in the narrower. In one more it ended in another electronic state, and was 55% higher. A barrier that rests on an extended curve is rough. Searching 61 defects again, with three times the random moves, found a lower state at 7 of their 183 stable charges (4%).", "definitions": "Q is the mass-weighted distance along the straight line from the higher charge's minimum (x = 0) to the lower's (x = 1). A charge's relaxation energy is its energy at the other's structure above its own minimum. Its phonon energy is from the cell's curvature along Q about that minimum, and its Huang–Rhys factor counts the phonons in its relaxation. A barrier on the curves is the least classical energy at which the two states meet, with the carrier at its band's edge. Tunnelling or a crossing off the line can make a real activation energy far lower, and a repulsive centre's field adds to it. Marcus's is (released − λ)²/4λ, for the mean relaxation energy λ, where the two are within twofold. A capture is inverted if it releases more than the final charge's relaxation energy. Light's energies are vertical ones, between the level and that band's edge. They're given where they lie in the gap and both charges keep the carrier on the defect, and don't show that it glows. A width is at half height, for a Gaussian. It takes one vibration along the line for all those in the cell, and so is narrower than they would give wherever soft and stiff ones both take part. A cross-section is for direct capture by many phonons alone, into one final structure, and is the coefficient over √(3kT/m), with the density-of-states mass. It leaves out capture through excited or hydrogen-like states, other vibrations, Auger capture and light, so a real one can be far larger. The carrier is taken to be in its band, though many oxides trap holes by themselves. A host's atom between the sites, with an empty site beside it, has sometimes just swung aside by about 1 Å, with its bonds whole. A small v is a vacancy.", "band_gap_eV": {"HSE06": 3.21, "DD-r²SCAN": 3.69, "HISS": 4.06, "r²SCAN": 2.36}, "level_above_valence_band_eV": {"HSE06": 1.89, "DD-r²SCAN": 2.18, "HISS": 2.31, "r²SCAN": 1.42}, "distance_between_the_minima_u½Å": {"HSE06": 1.62, "DD-r²SCAN": 1.63, "HISS": 1.66, "r²SCAN": 1.41}, "longest_move_of_an_atom_Å": {"HSE06": 0.09, "DD-r²SCAN": 0.1, "HISS": 0.1, "r²SCAN": 0.08}, "part_of_each_relaxation_energy_from_ions_beyond_the_cell_eV": 0.14, "states": [{"charge": -1, "net_spin_μB": 1, "structure_in_HSE06": "One Ge lies on a 4-fold site of Ga, with 4 N at 1.79 to 1.91 Å. A 4-fold site of Ga is empty, 3.15 Å from the Ge.", "relaxation_energy_eV": {"HSE06": 0.56, "DD-r²SCAN": 0.61, "HISS": 0.71, "r²SCAN": 0.35}, "phonon_energy_meV": {"HSE06": 38, "DD-r²SCAN": 39, "HISS": 41, "r²SCAN": 34}, "Huang_Rhys_factor": {"HSE06": 13.0, "DD-r²SCAN": 14.0, "HISS": 15.0, "r²SCAN": 7.7}}, {"charge": -2, "net_spin_μB": 0, "structure_in_HSE06": "One Ge lies on a 4-fold site of Ga, with 4 N at 1.78 to 1.91 Å. A 4-fold site of Ga is empty, 3.15 Å from the Ge.", "relaxation_energy_eV": {"HSE06": 0.66, "DD-r²SCAN": 0.69, "HISS": 0.75, "r²SCAN": 0.52}, "phonon_energy_meV": {"HSE06": 42, "DD-r²SCAN": 42, "HISS": 44, "r²SCAN": 41}, "Huang_Rhys_factor": {"HSE06": 14.0, "DD-r²SCAN": 14.0, "HISS": 15.0, "r²SCAN": 11.0}}], "electron_capture": {"reaction": "Ge_Ga–v_Ga(-1) + e⁻ → Ge_Ga–v_Ga(-2)", "centre": "repulsive", "energy_released_eV": {"HSE06": 1.32, "DD-r²SCAN": 1.51, "HISS": 1.74, "r²SCAN": 0.94}, "barrier_on_the_curves_eV": {"r²SCAN": 0.07}, "Marcus's_barrier_eV": {"HSE06": 0.21, "DD-r²SCAN": 0.29, "HISS": 0.36, "r²SCAN": 0.15}, "emitted_light_eV": {"HSE06": 0.66, "DD-r²SCAN": 0.83, "HISS": 0.99, "r²SCAN": 0.42}, "its_width_at_0_K_eV": {"HSE06": 0.44, "DD-r²SCAN": 0.44, "HISS": 0.46}, "absorbed_light_that_frees_the_carrier_eV": {"HSE06": 1.88, "DD-r²SCAN": 2.13, "HISS": 2.45, "r²SCAN": 1.29}, "direct_multiphonon_cross_section_at_300_K_cm²": {"HSE06": 1.3e-19, "DD-r²SCAN": 2.3e-20, "HISS": 4.1e-21, "r²SCAN": 7e-19}, "its_range_among_the_hybrids_in_decades": 1.5, "in_HSE06": {"coupling_eV_per_u½Å": 0.0059, "coupling_taken_at": "Ge_Ga–v_Ga(-2)", "Sommerfeld_factor_at_300_K": 0.034, "coefficient_at_300_K_cm³_per_s": 3.4e-12, "cross_section_cm²": {"150 K": 2.3e-20, "450 K": 3.9e-19}, "its_activation_energy_near_300_K_eV": 0.07}}, "hole_capture": {"reaction": "Ge_Ga–v_Ga(-2) + h⁺ → Ge_Ga–v_Ga(-1)", "centre": "attractive", "energy_released_eV": {"HSE06": 1.89, "DD-r²SCAN": 2.18, "HISS": 2.31, "r²SCAN": 1.42}, "barrier_rests_on_an_extended_curve_in": "HSE06, DD-r²SCAN, HISS and r²SCAN", "Marcus's_barrier_eV": {"HSE06": 0.67, "DD-r²SCAN": 0.9, "HISS": 0.87, "r²SCAN": 0.56}, "emitted_light_eV": {"HSE06": 1.33, "DD-r²SCAN": 1.56, "HISS": 1.61, "r²SCAN": 1.07}, "its_width_at_0_K_eV": {"HSE06": 0.36, "DD-r²SCAN": 0.39, "HISS": 0.44, "r²SCAN": 0.3}, "absorbed_light_that_frees_the_carrier_eV": {"HSE06": 2.55, "DD-r²SCAN": 2.86, "HISS": 3.06, "r²SCAN": 1.94}, "doubts_on_the_cross_section": "In HSE06 the capture releases over three times its relaxation energy, where one vibration gives far too little, and other routes usually take over. An attractive centre often captures much faster through its hydrogen-like states.", "direct_multiphonon_cross_section_at_300_K_cm²": {"HSE06": 1.9e-21, "DD-r²SCAN": 1.2e-22, "HISS": 6.8e-22, "r²SCAN": 1.9e-20}, "its_range_among_the_hybrids_in_decades": 1.2, "in_HSE06": {"coupling_eV_per_u½Å": 0.015, "coupling_taken_at": "Ge_Ga–v_Ga(-1)", "Sommerfeld_factor_at_300_K": 23.0, "coefficient_at_300_K_cm³_per_s": 1.9e-14, "cross_section_cm²": {"150 K": 9.4e-22, "450 K": 7.4e-21}, "its_activation_energy_near_300_K_eV": 0.06}}, "agreement_between_methods": {"the_level_lies": {"in the gap's upper half": "HSE06, DD-r²SCAN, HISS and r²SCAN"}, "the_lower_barrier_on_the_curves_is": {"the electron's": "HSE06, DD-r²SCAN, HISS and r²SCAN"}, "the_electron's_capture_is": {"inverted": "HSE06, DD-r²SCAN, HISS and r²SCAN"}, "the_hole's_capture_is": {"inverted": "HSE06, DD-r²SCAN, HISS and r²SCAN"}, "range_of_λ_among_the_hybrids_as_percent_of_its_mean": 18}, "atoms_in_HSE06": {"orbital_that_takes_the_carrier": "By Löwdin's projections at x = 0.5 and one k-point, which can make like atoms differ, it has 69% on N7 (mostly p), and 3% on the half of the atoms that is furthest from the defect.", "bonds_and_near_distances_that_change_most_Å_from_-1_to_-2": ["Ga3–N7 1.924 → 1.842", "Ga2–N7 1.923 → 1.845", "Ga1–N7 1.923 → 1.845", "N5–N6 3.440 → 3.500", "N1–N6 3.491 → 3.539", "N1–N5 3.486 → 3.532", "Ga4–N10 1.963 → 2.005", "Ga2–N9 1.976 → 2.013", "Ga1–N8 1.976 → 2.012"], "shortest_distances_between_a_vacancy's_neighbours_Å": ["N–N 3.44 → 3.50 (3.18 in the perfect crystal)", "N–N 3.50 → 3.50 (3.18 in the perfect crystal)", "N–N 3.50 → 3.50 (3.18 in the perfect crystal)", "N–N 3.49 → 3.53 (3.18 in the perfect crystal)", "N–N 3.49 → 3.54 (3.18 in the perfect crystal)", "N–N 3.63 → 3.59 (3.18 in the perfect crystal)"], "columns": "atom | place at x = 0, in Å from the defect's middle | move to x = 1, in Å | moments at x = 0 and 1, in μB | Bader charges likewise", "nearest_atoms": ["Ge1 | 0.80 0.46 -1.27 | 0.00 0.00 -0.01 | 0.00 0.00 | 2.12 2.11", "N1 | 0.97 0.56 0.51 | 0.02 0.01 -0.02 | 0.00 0.00 | -1.66 -1.66", "N2 | -0.73 -0.42 -1.94 | 0.00 0.00 -0.01 | 0.00 0.00 | -1.67 -1.67", "N3 | 2.33 -0.44 -1.96 | 0.00 0.00 -0.01 | 0.00 0.00 | -1.69 -1.69", "N4 | 0.79 2.24 -1.96 | 0.00 0.00 0.00 | 0.00 0.00 | -1.68 -1.69", "N5 | -0.79 -2.44 0.62 | 0.00 -0.04 -0.04 | 0.02 0.00 | -1.65 -1.66", "N6 | -2.52 0.53 0.62 | -0.03 0.02 -0.04 | 0.02 0.00 | -1.65 -1.66", "N7 | -0.80 -0.46 3.50 | 0.01 0.00 -0.06 | 0.74 0.00 | -1.22 -1.67", "Ga1 | -0.80 -2.35 3.84 | 0.00 0.09 -0.01 | 0.02 0.00 | 1.70 1.69", "Ga2 | -2.44 0.48 3.84 | 0.08 -0.04 -0.01 | 0.02 0.00 | 1.70 1.69", "Ga3 | 0.84 0.48 3.85 | -0.07 -0.04 -0.01 | 0.03 0.00 | 1.70 1.69", "N8 | -0.81 -2.31 5.82 | 0.00 -0.02 0.02 | 0.03 0.00 | -1.68 -1.70", "N9 | -2.40 0.46 5.82 | -0.02 0.01 0.02 | 0.03 0.00 | -1.68 -1.70", "Ga4 | -0.81 -0.46 6.44 | 0.00 0.00 -0.06 | 0.01 0.00 | 1.69 1.69", "N10 | -0.80 -0.46 8.40 | 0.00 0.00 -0.01 | 0.00 0.00 | -1.69 -1.69"]}, "curves_in_HSE06": {"columns": "x | Q in u½Å | the cell's energy in eV above its own minimum, of Ge_Ga–v_Ga(-1) | of Ge_Ga–v_Ga(-2). Brackets mark a point that the curve leaves out, as one charge's electrons are changing their state there or before it, and a dash one that wasn't obtained.", "points": ["-2.47 | -4.00 | 2.587 | 5.426", "-1.79 | -2.90 | 1.391 | 3.659", "-1.16 | -1.88 | 0.595 | 2.270", "-0.56 | -0.90 | 0.140 | 1.220", "0.00 | 0.00 | 0.000 | 0.517", "0.25 | 0.40 | 0.028 | 0.294", "0.50 | 0.81 | 0.110 | 0.132", "0.75 | 1.21 | 0.244 | 0.033", "1.00 | 1.62 | 0.417 | 0.000", "1.51 | 2.45 | (0.641) | 0.146", "2.03 | 3.29 | – | 0.609", "2.55 | 4.13 | – | 1.409", "3.09 | 5.00 | – | 2.610"]}, "host_crystal": {"primitive_cell_Å": ["3.1839 0.0000 0.0000", "-1.5920 2.7574 0.0000", "0.0000 0.0000 5.1846"], "supercell_matrix": [[3, -1, 1], [-2, -3, 2], [1, -2, -2]], "nearest_image_Å": 12.6, "means_over_directions_in_r²SCAN": {"optical_permittivity": 5.43, "static_permittivity": 9.95, "mean_longitudinal_optical_phonon_meV": 91}, "masses_of_one_band_and_valley_in_HSE06": {"electron": {"density_of_states": 0.2, "harmonic_mean": 0.2}, "hole": {"density_of_states": 1.4, "harmonic_mean": 0.51}}}, "run_times": ["HSE06 relaxation and search for lower electronic states in our DFT code, 3 runs (155 atoms): 20 to 23 s each on one H100.", "HSE06 in our DFT code: both charges' relaxations, the points of both curves, and the searches for lower electronic states (155 atoms): 186 s on one H100.", "HSE06 relaxation of the perfect supercell, and band edges in the primitive cell, in our DFT code (156 atoms): 19 s on one H200.", "HSE06 electron–phonon couplings with the band edges in our DFT code (155 atoms): 124 s on one H100.", "DD-r²SCAN in our DFT code: both charges' relaxations, the points of both curves, and the searches for lower electronic states (155 atoms): 191 s on one H100.", "DD-r²SCAN relaxation of the perfect supercell, and band edges in the primitive cell, in our DFT code (156 atoms): 17 s on one H200.", "HISS in our DFT code: both charges' relaxations, the points of both curves, and the searches for lower electronic states (155 atoms): 256 s on one H100.", "HISS relaxation of the perfect supercell, and band edges in the primitive cell, in our DFT code (156 atoms): 28 s on one H200.", "r²SCAN in our DFT code: both charges' relaxations, the points of both curves, and the searches for lower electronic states (155 atoms): 880 s on 32 vCPUs (AMD EPYC 9755).", "r²SCAN relaxation of the perfect supercell, and band edges in the primitive cell, in our DFT code (156 atoms): 12 s on one H200."]}